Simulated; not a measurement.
{"material": "perovskite SrTiO₃ with 1 Zn for Sr in 4 formula units, stress-free", "wanted": "its permittivity, soft modes and gap, as a capacitor's dielectric", "series": ["perovskite SrTiO₃ with 1 M for Sr in 4 formula units, stress-free: M changes", "perovskite SrTiO₃ with n times 1 Zn for Sr, in the lowest arrangement found, stress-free: the share changes", "perovskite SrTiO₃ with n times 1 Zn for Sr, with its cations in a quasi-random order, stress-free: the share changes"], "method": "Plane-wave PAW DFT in VASP 6.6.1 (a patched build, r10 and r13), at 0 K and without spin, in a neutral periodic cell, Sr₃ZnTi₄O₁₂. It has a cutoff of 600 eV, mostly the GW potentials, a correction for Pulay stress, and 16 k-points, moved a quarter of a step off Γ. The learned potential PET-MAD searched for distortions from 34 shaken starts, and PBEsol relaxed its lowest 2 minima and went on from the lowest. Each functional relaxed the atoms and the lattice itself, and went on downhill wherever a vibration at Γ was unstable, alone or with a strain, whose stiffness was taken from the learned potential. So only distortions with this cell's period were tried. Force constants are by central differences: along all 57 directions in PBEsol, and along the soft and polar ones (11 in r²SCAN+rVV10 and 11 in the LDA) in the others, with PBEsol's between the rest. Optical permittivities and Born charges are by perturbation theory, which VASP doesn't have for meta-GGAs. So each permittivity that is labelled r²SCAN+rVV10 has that functional's structure and forces, but PBEsol's optical part and Born charges on that structure. For fields of 1 MV/cm, the atoms are relaxed at fixed strain under the field's forces on their zero-field Born charges, with the symmetry that the field leaves. Gaps are on a finer mesh through Γ. A hybrid's is for the r²SCAN+rVV10 structure, as PBEsol's gap there plus the hybrid's change from it on a coarse mesh. The dielectric-dependent hybrid is PBE0 with its share of exact exchange set to 1 over PBEsol's mean optical permittivity there. In r²SCAN+rVV10 the force on an atom of Zn has a numerical ripple as it crosses the real-space grid. That was measured by sliding the whole crystal rigidly, at one k-point, and taken off the force constants, though some of it remains in the structure and in the values in a field. ", "definitions": "Permittivities are relative and at fixed strain, for one domain with classical ions at 0 K, and have no part from moving walls, hopping defects or carriers. a, b and c are the conventional axes of the ideal perovskite structure, as this cell deforms them. Where it shears them, values along a, b and c are along the three perpendicular directions that lie nearest to them. A mean is a third of the trace. A numerical range is for every force constant being 0.1 eV/Å² stiffer or softer, and a permittivity is given as over a value where a direction that carries a dipole is too flat to resolve. The permittivity between two fields is the change in electric displacement over the change in field, each applied to the relaxed cell. An axis's soft mode is the lowest transverse vibration that gives at least a tenth of the ions' permittivity along it, or else the one that gives most. Where several give about a tenth, a slight change in the forces can change which that is. A negative frequency is an imaginary one. A polar distortion is one that allows a polarisation which the ions on their ideal sites wouldn't, and may be only a dopant's off-centring. Shifts are from the nearest ideal sites, less the anions' mean shift. Their polarisation has no part from the electrons, and includes that of the atoms that move around a dopant or vacancy, which isn't ferroelectricity. Space groups hold within 0.012 Å, and coordinations are Hoppe's effective ones. A cell's framework is the bonds of the cations on Ti's sites, up to 1.3 times each one's mean length. The cell counts as its phase while it keeps most of the ideal framework's bonds, gains few others, and keeps roughly its shape, so it may be tilted, distorted, or rebuilt around a dopant.", "known_errors": ["Against measurements, where the first method is judged by marks that were set beforehand. In these checks alone, a cell with any polar distortion counts as having a 1/ε of 0, since none of the measured crystals is ferroelectric.", "1/ε of titanates and KTaO₃ at room temperature, in r²SCAN+rVV10, PBEsol and the LDA: 5 values are off by a mean 46%, 61% and 32%, or with signs −43%, −61% and −12% (mark 20%). That misses. Scored again afterwards, with each polar cell's own permittivity: 5 values are off by a mean 36%, 42% and 32%, or with signs −33%, −41% and −12%.", "1/ε of rutile, titanates and BaZrO₃ under 50 K, in r²SCAN+rVV10, PBEsol and the LDA: 6 values are off by a mean 32%, 49% and 31%, or with signs −27%, −49% and −2.7% (mark 20%). That misses.", "1/ε between undoped oxides or their axes, in r²SCAN+rVV10, PBEsol and the LDA: 20 changes are off by 23%, 24% and 26% of their mean size (mark 50%); the sign is right in 20, 20 and 20 of 20 (mark 80%). That passes. Scored again afterwards, with each polar cell's own permittivity: 20 changes are off by 24%, 26% and 26% of their mean size; the sign is right in 20, 19 and 20 of 20.", "1/ε with doping or alloying, in rutile, perovskites and MgO, where Al in rutile has only a sign, in r²SCAN+rVV10, PBEsol and the LDA: 7 changes are off by 132%, 122% and 136% of their mean size (mark 50%); the sign is right in 8, 5 and 7 of 10 (mark 80%). That misses. Scored again afterwards, with each polar cell's own permittivity: 7 changes are off by 62%, 72% and 63% of their mean size; the sign is right in 8, 6 and 7 of 10.", "Whether a crystal, alloy or strained film is ferroelectric when cold, in r²SCAN+rVV10, PBEsol and the LDA: it's right in 17, 15 and 17 of 19 (mark 80%). That passes.", "SrTiO₃'s permittivity between ±1 MV/cm at room temperature, from a fit that is probably extrapolated, and which of two directions in rutile a field lowers more, in r²SCAN+rVV10, PBEsol and the LDA: 1 value is off by 39%, 54% and 17%, or with signs 39%, 54% and 17% (mark 30%); the sign is right in 1, 1 and 1 of 1 (mark 100%). That misses.", "Undoped oxides' soft modes at room temperature, in r²SCAN+rVV10, PBEsol and the LDA: 11 values are off by a mean 17%, 27% and 15%, or with signs −14%, −27% and −9% (mark 15%). That misses.", "Undoped oxides' lattice constants at room temperature, in r²SCAN+rVV10, PBEsol and the LDA: 12 values are off by a mean 0.2%, 0.3% and 1.2%, or with signs −0.2%, −0.3% and −1.2% (mark 0.5%). That passes.", "Undoped oxides' optical permittivity, which for the first method is PBEsol's on its structure, in r²SCAN+rVV10, PBEsol and the LDA: 7 values are off by a mean 15%, 16% and 15%, or with signs 15%, 16% and 15% (mark 10%). That misses.", "Undoped oxides' gaps, mostly optical ones, in HSE06, the dielectric-dependent hybrid, r²SCAN+rVV10, PBEsol and the LDA: 18 values are off by a mean 8%, 6%, 29%, 42% and 40%, or with signs −2.6%, 3.0%, −29%, −42% and −40% (mark 10%); 11 changes are off by 38%, 20%, 38%, 48% and 43% of their mean size (mark 50%); the sign is right in 10, 11, 10, 9 and 10 of 11 (mark 80%). That passes.", "Undoped SrTiO₃ is slightly ferroelectric here in r²SCAN+rVV10 and PBEsol, but not in the LDA, so a change that undoes this can raise its permittivity. The real crystal isn't polar even when cold, because of its ions' quantum motion, which is left out here.", "A ferroelectric cell's permittivity is that of one frozen domain. So a dopant or strain that makes it more polar can lower it here, and yet raise it at room temperature, by bringing the Curie point nearer. No such permittivity has a check against measurements.", "A finer k-mesh moved a soft mode's force constant by up to 0.1 eV/Å² in rutile, anatase and SrTiO₃, which is about 3% of a permittivity of 100, and 30% of one of 1,000. Equivalent axes can differ by as much. Four cases were repeated whole on finer meshes, which moved their gaps by under 1%.", "In the first 63 repeats in Quantum ESPRESSO, with other potentials, PBEsol's 1/ε differed by a median 3%. Soft crystals differed more: KTaO₃'s permittivity was about 330 here and 2,500 there, and BaO's 109 and 75.", "A doped cell is one arrangement, and not an average over them. So the arrangement, and the cell's shape, can decide the sign of a change, and of a trend with the share.", "The learned potential slightly favours polar forms. Of the first 135 cells that were searched again from another seed, two ended lower, by 1 and 4 meV per formula unit. "], "doubts": ["Some of these results are doubtful; see the notes after them."], "static_permittivity_along_a_b_c": {"r²SCAN+rVV10": [23.6, 61.0, 98.5], "PBEsol": [23.7, 66.5, 103], "LDA": [26.4, 59.4, 86.8]}, "mean_static_permittivity": {"r²SCAN+rVV10": 61.0, "PBEsol": 64.4, "LDA": 57.5}, "optical_permittivity_along_a_b_c": {"PBEsol on the r²SCAN+rVV10 structure": [5.35, 6.18, 5.94], "PBEsol": [5.32, 6.16, 5.92], "LDA": [5.52, 6.29, 6.04]}, "along c (the most polarisable axis in PBEsol)": {"static_permittivity's_numerical_range": {"r²SCAN+rVV10": [94.0, 104], "PBEsol": [98.0, 109], "LDA": [83.6, 90.3]}, "permittivity_between_fields_of_±1_MV_per_cm": {"r²SCAN+rVV10": 87.7, "PBEsol": 90.0, "LDA": 80.5}, "polarisation_gained_in_each_field_uC_per_cm2": {"r²SCAN+rVV10": [7.68, 7.68], "PBEsol": [7.88, 7.88], "LDA": [7.04, 7.04]}, "energy_stored_in_each_field_J_per_cm3": {"r²SCAN+rVV10": [3.63, 3.63], "PBEsol": [3.67, 3.67], "LDA": [3.38, 3.38]}}, "soft_mode_along_a_b_c_per_cm": {"r²SCAN+rVV10": [119, 109, 102], "PBEsol": [175, 106, 99], "LDA": [185, 111, 105]}, "its_share_of_the_ions'_permittivity": {"r²SCAN+rVV10": [0.12, 0.14, 0.32], "PBEsol": [0.21, 0.14, 0.32], "LDA": [0.17, 0.13, 0.15]}, "the_cell's_lowest_and_highest_optical_vibration_per_cm": {"PBEsol": [89, 802]}, "gap_eV": {"r²SCAN+rVV10": 2.75, "PBEsol": 2.36, "LDA": 2.35, "HSE06": 3.93, "dielectric-dependent hybrid": 3.94}, "dielectric-dependent_hybrid's_share_of_exact_exchange": 0.172, "space_group": {"r²SCAN+rVV10": "Pm, with a polar distortion", "PBEsol": "Pm, with a polar distortion", "LDA": "Pm, with a polar distortion"}, "a_b_c_A": {"r²SCAN+rVV10": [3.987, 3.815, 3.849], "PBEsol": [3.994, 3.808, 3.841], "LDA": [3.915, 3.783, 3.814]}, "angles_deg": {"r²SCAN+rVV10": [90.0, 90.0, 88.3], "PBEsol": [90.0, 90.0, 88.1], "LDA": [90.0, 90.0, 88.4]}, "volume_per_formula_unit_A3": {"r²SCAN+rVV10": 58.52, "PBEsol": 58.38, "LDA": 56.48}, "mean_polar_shift_of_Ti_along_a_b_c_A": {"r²SCAN+rVV10": [-0.206, -0.067, 0.0], "PBEsol": [-0.214, -0.066, 0.0], "LDA": [-0.178, -0.063, 0.0]}, "polarisation_of_the_ions'_shifts_by_formal_charges_uC_per_cm2": {"r²SCAN+rVV10": 41.7, "PBEsol": 43.3, "LDA": 39.2}, "mean_angle_at_the_anions_that_join_octahedra_deg": {"r²SCAN+rVV10": 157.3, "PBEsol": 156.6, "LDA": 156.9}, "what_explains_them_in_r²SCAN+rVV10": {"by_element": {"Zn": {"mean_bond_A": 2.063, "shortest_bond_A": 2.007, "coordination": 4.1, "largest_shift_A": 0.76, "mean_PBEsol_born_charge_along_a_b_c_e": [2.33, 2.48, 2.44]}, "Sr": {"mean_bond_A": 2.63, "shortest_bond_A": 2.452, "coordination": 9.3, "largest_shift_A": 0.3, "mean_PBEsol_born_charge_along_a_b_c_e": [2.68, 2.42, 2.49]}, "Ti": {"mean_bond_A": 1.93, "shortest_bond_A": 1.791, "coordination": 5.2, "largest_shift_A": 0.27, "mean_PBEsol_born_charge_along_a_b_c_e": [5.29, 6.85, 6.4]}, "O": {"largest_shift_A": 0.58, "mean_PBEsol_born_charge_along_a_b_c_e": [-2.63, -3.1, -2.96]}}, "framework's_bonds": {"ideal": 24, "lost": 0, "new": 0}, "valence_edge": {"over_the_mean_potential_at_the_oxygen_cores_eV": 122.19, "elements'_shares": {"O": 0.95}}, "conduction_edge": {"over_the_mean_potential_at_the_oxygen_cores_eV": 124.93, "elements'_shares": {"Ti": 0.97}}}, "changes": {"from": "perovskite SrTiO₃, stress-free", "1000 over the mean static permittivity": {"r²SCAN+rVV10": 14.9, "PBEsol": 12.4, "LDA": 15.9, "methods_agree_on_the_sign": "yes"}, "the permittivity between fields of ±1 MV/cm along the most polarisable axis": {"r²SCAN+rVV10": -151.3, "PBEsol": -177.0, "LDA": -114.5, "methods_agree_on_the_sign": "yes"}, "the gap, in eV": {"r²SCAN+rVV10": 0.37, "PBEsol": 0.24, "LDA": 0.37, "HSE06": 0.44, "dielectric-dependent hybrid": 0.52, "methods_agree_on_the_sign": "yes"}}, "wholly_in_r²SCAN+rVV10": {"method": "The same structure and force constants, with r²SCAN+rVV10's own optical permittivity and Born charges, from finite fields on a k-mesh of their own. In tests in PBEsol, such meshes made the optical permittivity 2 to 3% too low.", "static_permittivity_along_a_b_c": [22.6, 59.1, 95.0], "optical_permittivity_along_a_b_c": [4.87, 5.52, 5.29]}, "r²SCAN+rVV10_structure": {"cell_A": [[4.045, 3.873, 0.0], [3.928, -3.756, 0.0], [0.0, 0.0, -7.699]], "fractional_positions": {"Zn": "0.8900 0.9674 0.5000", "Sr": "0.9674 0.9889 0.0000; 0.5111 0.4952 0.5000; 0.4813 0.5034 0.0000", "Ti": "0.9945 0.4902 0.7445; 0.9945 0.4902 0.2555; 0.4730 0.9895 0.7512; 0.4730 0.9895 0.2488", "O": "0.0071 0.6129 0.5000; 0.9998 0.4545 0.0000; 0.2976 0.2907 0.7334; 0.5147 0.9589 0.5000; 0.2976 0.2907 0.2666; 0.5247 0.0498 0.0000; 0.2385 0.7798 0.7814; 0.2385 0.7798 0.2186; 0.8192 0.2151 0.6983; 0.7291 0.7192 0.7728; 0.8192 0.2151 0.3017; 0.7291 0.7192 0.2272"}}, "notes_on_the_results": {"doubts": ["In r²SCAN+rVV10, PBEsol and the LDA the cell is polar, so its permittivity may be a frozen ferroelectric's, and far from that at room temperature."]}, "run_times": ["a search with the learned potential PET-MAD (20 atoms): 120 s on 16 vCPUs (Intel Xeon).", "PBEsol relaxation in VASP, 3 runs (20 atoms): 154 to 253 s each on 16 vCPUs (AMD EPYC).", "PBEsol forces on displaced atoms in VASP, 4 runs (20 atoms): 1,117 to 1,203 s each on 16 vCPUs (AMD EPYC, Intel Xeon).", "r²SCAN+rVV10 relaxation in VASP (20 atoms): 1,017 s on 16 vCPUs (AMD EPYC).", "PBEsol permittivity and Born charges by perturbation theory in VASP, 2 runs (20 atoms): 695 to 789 s each on 16 vCPUs (AMD EPYC).", "r²SCAN+rVV10 forces on displaced atoms in VASP, 4 runs (20 atoms): 602 to 1,189 s each on 16 vCPUs (AMD EPYC, Intel Xeon).", "r²SCAN+rVV10 forces on a crystal that slides across the grid in VASP, 2 runs (20 atoms): 113 to 395 s each on 16 vCPUs (AMD EPYC, Intel Xeon).", "r²SCAN+rVV10 relaxation under constant forces in VASP (20 atoms): 871 s on 16 vCPUs (AMD EPYC).", "r²SCAN+rVV10 levels on a fine mesh in VASP (20 atoms): 341 s on 16 vCPUs (AMD EPYC).", "PBEsol relaxation under constant forces in VASP (20 atoms): 272 s on 16 vCPUs (AMD EPYC).", "PBEsol levels on a fine mesh in VASP, 2 runs (20 atoms): 211 to 270 s each on 16 vCPUs (AMD EPYC, Intel Xeon).", "LDA relaxation in VASP (20 atoms): 242 s on 16 vCPUs (AMD EPYC).", "LDA forces on displaced atoms in VASP, 2 runs (20 atoms): 127 to 623 s each on 16 vCPUs (AMD EPYC, Intel Xeon).", "LDA permittivity and Born charges by perturbation theory in VASP (20 atoms): 382 s on 16 vCPUs (Intel Xeon).", "LDA relaxation under constant forces in VASP (20 atoms): 230 s on 16 vCPUs (AMD EPYC).", "LDA levels on a fine mesh in VASP (20 atoms): 133 s on 16 vCPUs (AMD EPYC).", "HSE06 single point in VASP (20 atoms): 588 s on 32 vCPUs (AMD EPYC).", "dielectric-dependent hybrid single point in VASP (20 atoms): 531 s on 32 vCPUs (AMD EPYC).", "r²SCAN+rVV10 permittivity and Born charges in finite fields in VASP (20 atoms): 1,848 s on 32 vCPUs (AMD EPYC)."]}